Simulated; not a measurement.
{"formula": "AcHg2F8", "space_group": "I422", "property": "magnetic ground state among collinear orders", "method": {"name": "r²SCAN", "program": "dft", "known_error": "On oxides and halides that come out as metals without a U in our tests, it told rightly whether a magnet has a net moment or is an antiferromagnet in 25 of 44, and gave moments to 32 of 38 that have no magnetic order."}, "notes": ["The moments are spins alone, and a site's is that within a sphere whose radius is about 0.4 of its atom's shortest bond.", "The values with spin–orbit coupling rest on a further run, with no atom moved and the spins started along c. All the others leave it out.", "Without a U, r²SCAN can turn an insulating oxide or halide with moments into a metal.", "r²SCAN can give a metal moments that are too large, or that the real one lacks, and can choose the wrong order."], "caution": "Some of these results are doubtful; see the notes after them.", "structure": {"cell": {"a": 5.696, "c": 11.82}, "sites": [["Hg", "4d", 0, 0.5, 0.25], ["Ac", "2a", 0, 0, 0], ["F", "16k", 0.1908, 0.2876, 0.868]], "relaxed_in": "r²SCAN", "starting_structure": "a calculated one from the Alexandria database"}, "values": {"magnetic_order": "ferromagnetic", "kind_of_order_is_decided_in_this_method": false, "net_moment_μB_per_formula_unit": 1.0, "magnetisation_T": 0.061, "site_moments_μB": {"Hg": 0.17, "F": 0.08}, "spin_polarisation_at_fermi_level_percent": -100, "whole_band_gap_of_the_insulating_spin_eV": 3.53, "with_spin_orbit": {"sizes_of_spin_moments_μB": {"Hg": 0.16}, "net_spin_moment_μB_per_formula_unit": 0.95}, "without_it_on_the_same_k_points": {"sizes_of_spin_moments_μB": {"Hg": 0.17}, "net_spin_moment_μB_per_formula_unit": 1.0}, "list_of_orders": [{"order": "parallel spins", "energy_meV_per_magnetic_atom": 0}, {"order": "spins opposed in all of the Hg–Hg pairs at 4.03 Å and all at 5.91 Å", "energy_meV_per_magnetic_atom": 1.3}, {"order": "spins opposed in half of the Hg–Hg pairs at 4.03 Å and none at 5.91 Å", "energy_meV_per_magnetic_atom": 6.4}, {"order": "spins opposed in half of the Hg–Hg pairs at 4.03 Å and all at 5.91 Å", "energy_meV_per_magnetic_atom": 6.7}]}, "ground_state": {"method": "r²SCAN", "program": "dft", "energy_above_hull_meV_per_atom": 112}, "notes_on_the_results": {"notes": ["By their coarse meshes of k-points, the list's energies can be several meV off.", "The polarisation is averaged over about 0.1 eV, and is negative since it favours the minority spin.", "The magnetic order is undecided, since the lowest states are too close to rank with confidence. One of them has opposed spins and no net moment, and the values are for another.", "This is the lowest state found from eight collinear starts. The list's distances and energies, per Hg, are from rougher runs with fewer k-points, on the structure relaxed from parallel spins. With the full k-points, and relaxed only where that promised a gain, the best other state lies 1.3 meV per Hg higher. The list leaves out further states, from +8.7 up.", "The ground state's Fermi level lies less than 0.1 eV below a gap of about 3.0 eV, with 1 hole between them for every 11 atoms. It is a half-metal, with its gap in the majority spin."]}}